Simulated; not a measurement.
{"formula": "C4H3KN2O4", "space_group": "C2/c", "property": "orbital make-up of the electronic states", "method": {"name": "r²SCAN+rVV10, with Löwdin's projections of the states", "program": "our DFT code", "known_error": "In our tests on 61 crystals, our DFT code and VASP agreed within 0.05 eV on a centre and 1 point on a share nine times in ten, but another choice of orbitals often changes a share by 10 to 60% of itself, and typically moves a centre by 0.1 eV, or by 0.3 for an early metal's d and 0.7 for a metal's p."}, "notes": ["Our DFT code projects the states on free atoms' orbitals, made orthogonal by Löwdin's method, and our own script averages over energy, so counts and shares are approximate.", "A shell's centre is the mean energy of the middle 80% of its filled states, over all its element's atoms, and its marks are the means around their 10% and 90% points. Its count includes its share of the bonds, so a formally empty shell has one too.", "Energies are from the valence-band top, and states are counted down to −12 eV, or −17 for K 3p. A shell may have gaps between its marks, so its centre is a mean and needn't be a level. Weight in a distant band can pull a mark far out, and the centre too.", "The shares of the highest filled and the lowest empty state are means over any states that are degenerate with them. Those within 0.3 eV can differ, since a flatter band nearby can outweigh that state.", "The rest of the states lies in shells that aren't named, such as most elements' outer s, or in no orbital, as between the atoms. Most metals' empty p shells aren't projected on, so their neighbours' counts and shares take in part of that weight.", "The remaining notes are on the crystal's structure and ground state.", "The gap in r²SCAN+rVV10 is typically 20 to 30% too narrow, by our tests."], "caution": "Some of these results are doubtful; see the notes after them.", "values": {"filled_shells": {"K 3p": {"electrons_per_atom": 6.0, "centre_eV": -11.53, "lower_mark_eV": -11.7, "upper_mark_eV": -11.2}, "C 2p": {"electrons_per_atom": 2.5, "centre_eV": -5.39, "lower_mark_eV": -10.2, "upper_mark_eV": -1.2}, "O 2p": {"electrons_per_atom": 4.5, "centre_eV": -3.66, "lower_mark_eV": -8.2, "upper_mark_eV": -0.5}, "N 2p": {"electrons_per_atom": 2.7, "centre_eV": -5.57, "lower_mark_eV": -10.5, "upper_mark_eV": -0.4}, "H 1s": {"electrons_per_atom": 0.7, "centre_eV": -4.84, "lower_mark_eV": -9.3, "upper_mark_eV": -3.2}}, "shares_within_0.3_eV_of_the_valence_band_top_percent": {"O 2p": 46, "N 2p": 32, "C 2p": 21, "the rest": 1}, "shares_within_0.3_eV_of_the_conduction_band_bottom_percent": {"N 2p": 41, "O 2p": 26, "C 2p": 26, "H 1s": 3, "the rest": 4}, "shares_of_the_highest_filled_state_percent": {"C 2p": 40, "O 2p": 36, "N 2p": 23, "the rest": 1}, "shares_of_the_lowest_empty_state_percent": {"N 2p": 42, "O 2p": 25, "C 2p": 24, "H 1s": 4, "the rest": 4}}, "structure": {"cell": {"a": 8.478, "b": 13.362, "c": 11.127, "beta": 99.66}, "sites": [["K", "8f", 0.1379, 0.0931, 0.4389], ["C", "8f", 0.1326, 0.2793, 0.8717], ["C", "8f", 0.1696, 0.1746, 0.8638], ["C", "8f", 0.1894, 0.3497, 0.1964], ["C", "8f", 0.2175, 0.3646, 0.8423], ["O", "8f", 0.091, 0.1083, 0.904], ["O", "8f", 0.1099, 0.2685, 0.5482], ["O", "8f", 0.13, 0.4467, 0.872], ["O", "8f", 0.1594, 0.1214, 0.1987], ["N", "8f", 0.0009, 0.3172, 0.9155], ["N", "8f", -0.0059, 0.4144, 0.9157], ["H", "8f", 0.0846, 0.3058, 0.1571], ["H", "8f", 0.1631, 0.4293, 0.1885], ["H", "8f", 0.2169, 0.328, 0.2925]], "relaxed_in": "r²SCAN+rVV10", "starting_structure": "a measured one from the Crystallography Open Database"}, "ground_state": {"method": "r²SCAN+rVV10", "program": "our DFT code", "energy_above_hull_meV_per_atom": 446, "magnetic_order": "none"}, "notes_on_the_results": {"notes": ["What a shell has below the lowest energy that is counted, as in the 2s bands of N, O and F, is left out, so its count can be short. That limit may run through a band here, so the marks and centres of C 2p and N 2p may depend on it.", "The highest energy at which K 3p holds most of the states is −11.41 eV, with no empty range between that and the next filled states."]}, "run_times": {"this_property": ["Our DFT code, r²SCAN+rVV10 single point with density of states (56 atoms, 48 k-points, 320-point k-mesh for the density of states): 1.7 min on 16 vCPUs (AMD EPYC)."]}}